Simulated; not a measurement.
{"formula": "Ag2Al2Se3S", "space_group": "C2", "property": "self-trapping of a carrier as a small polaron", "of": {"carrier": "electron"}, "method": {"name": "r²SCAN supercell at one k-point, searched from several distortions in PBEsol, with the carrier's self-interaction avoided by taking its energy from an orbital of the distorted, neutral cell and its forces from a run with a twentieth of it", "program": "VASP 6.6.1, with our DFT code for the permittivities", "known_error": "In 34 cases in oxides and halides, of which only three were free holes, it agreed with measurement on whether a carrier traps itself."}, "notes": ["A starting distortion around a single atom was calculated for Ag and Al, and for no other element.", "Only a few of the crystal's bonds and sites were distorted, so a trap elsewhere isn't ruled out.", "The remaining notes are on the crystal's structure and ground state.", "r²SCAN puts Cu's and Ag's filled d levels too high, so such a compound's gap is typically 0.6 to 1.1 eV too narrow, and can close."], "structure": {"cell": {"a": 12.223, "b": 5.982, "c": 5.883, "beta": 118.28}, "sites": [["Ag", "4c", 0.1158, 0, 0.8415], ["Al", "4c", 0.1233, 0.489, 0.3775], ["Se", "2a", 0, 0.7069, 0], ["Se", "4c", 0.2539, 0.7348, 0.7204], ["S", "2b", 0, 0.296, 0.5]], "relaxed_in": "r²SCAN", "starting_structure": "a calculated one from the Open Quantum Materials Database"}, "values": {"trapping_energy_eV": 0.0}, "ground_state": {"method": "r²SCAN", "program": "our DFT code", "energy_above_hull_meV_per_atom": 3, "magnetic_order": "none"}, "notes_on_the_results": {"notes": ["The supercell has 48 atoms, and its images lie 10.9 Å apart. In that cell, at one mean-value k-point, away from Γ, VASP relaxed three starting distortions with PBEsol, in which none bound the electron, and then the likeliest of them with r²SCAN. In r²SCAN, at that k-point, the undistorted cell's lowest empty orbital is 41% on Se, 30% on Ag, 15% on S and 14% on Al, counting only what lies within spheres about the atoms, which would miss much of it if it is s-like.", "No self-trapped electron was found. From the likeliest starting structure it spread too far to count as localised in both functionals, even when the forces that it exerts on the atoms were artificially increased. So the trapping energy is given as 0. A large polaron, wider than the cell, isn't ruled out."]}, "run_times": {"this_property": ["Our DFT code, r²SCAN single point (8 atoms, 60 k-points): 11 s on 4 vCPUs (AMD EPYC).", "Our DFT code, r²SCAN DFPT Γ-point phonons, permittivity and Born charges with their ground state (8 atoms, 75 k-points, further k-points of its own for the field's response): 47 s on 16 vCPUs (AMD EPYC).", "pydefect, finite-size charge corrections: 3 s on 4 vCPUs (AMD EPYC)."]}}